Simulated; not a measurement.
{"material": "amorphous Ge₂₇Sb₁₉Se₅₄", "family": "infrared chalcogenide glasses", "design": {"base": "Se", "second": "Ge", "second_percent": 27, "third": "Sb", "third_percent": 19, "fourth": null, "fourth_percent": 0}, "nominal_atomic_percent": {"Ge": 27.0, "Sb": 19.0, "Se": 54.0}, "method": "A learned potential (a NEP) cooled 6 melts of about 100 atoms (starting temperature 1200 K) at 0.7 K/ps, under 0.3 GPa, and another, PET-MAD, annealed them. r²SCAN+rVV10 then relaxed each glass's atoms and volume at 0 K. The melts were cooled under a load, which was chosen to bring six trial glasses near their measured densities. So fast a quench leaves more disorder than a real glass has, and the composition may really crystallise or unmix. VASP then calculated the cells in r²SCAN+rVV10 at one k-point, without spin. A cell counts as relaxed if no force is over 0.15 eV/Å. A learned potential proposes how the ions follow a strain or a field, and directions in which it slides are pinned. That can leave one cell's modulus a fifth too high. The moduli are Voigt's averages, an upper bound. Neighbours are counted within 0.4 Å of the sum of their covalent radii but not across four-membered rings, and their means are over the atoms. The mean bond length averages each kind of bond's median. The formation energy is from the elements' crystals and molecules, whose runs had their own cutoff and k-meshes, with no correction. The electrons' responses are plain r²SCAN's. The spectrum is of independent electrons on a finer mesh, with the empty bands raised by HSE06's shift. Tauc's line is fitted where α is 100,000 to 400,000 per cm. The index is at 1550 nm, from that spectrum alone. The index leaves out the defects' absorption, below the Tauc gap or under 0.25 eV in r²SCAN. A nearly gapless cell's index can be a fifth from the others'.", "check_against_measurements": {"summary": "Against measurements on chalcogenide films and glasses, this method's mean error, and its root-mean-square error in a change, were: density 3% low and 4% (32 cases, and 1 with no value); Young's modulus 14% low and 20% (32 cases); index 7% high and 11% (18 cases); dielectric constant κ 4% high and 24% (8 cases, and 2 with no value); Tauc gap 22% low and 29% (27 cases). Over amorphous materials of all sorts, they were 1% high and 2% for 50 bond lengths, and 1% high and 13% for 53 coordination numbers. Between like materials the Tauc gap did no better than predicting no change. There were too few cases to judge dielectric constant κ. No formation energy or thermal conductivity was compared.", "properties": {"density": {"bar": "met", "least_change_taken_as_resolved": "10%"}, "Young's modulus": {"bar": "missed, with an error in a change of 20%, against a bar of 13% and 44% for predicting no change", "least_change_taken_as_resolved": "22%"}, "refractive index": {"bar": "missed, with an error in a change of 11%, against a bar of 3.5% and 22% for predicting no change", "least_change_taken_as_resolved": "13%"}, "mean bond length": {"bar": "missed, with an error in a change of 2.7% among films, against a bar of 2% and 22% for predicting no change", "least_change_taken_as_resolved": "4%"}, "mean coordination number": {"bar": "missed, with an error in a change of 13% (15% among films), against a bar of 10% and 69% for predicting no change", "least_change_taken_as_resolved": "17%"}}, "failed": {"Tauc gap, between like materials": "an error in a change of 29%, against a bar of 9% and 24% for predicting no change"}}, "remarks": ["Tauc's line is fitted to the cells' mean r²SCAN spectrum of independent electrons, raised by that much, where α is 100,000 to 400,000 cm⁻¹."], "density_g_per_cm3": {"mean": 4.899, "standard_error": 0.027, "cells": 6}, "youngs_modulus_gpa": {"mean": 21.863, "standard_error": 1.099, "cells": 6}, "refractive_index": {"mean": 3.403, "standard_error": 0.076, "cells": 4}, "static_dielectric_constant": {"mean": 19.33, "standard_error": 0.586, "cells": 2}, "tauc_gap_ev": {"mean": 1.037, "standard_error": 0.052, "cells": 4}, "mean_coordination": {"mean": 2.76, "standard_error": 0.011, "cells": 6}, "mean_bond_length_angstrom": {"mean": 2.53, "standard_error": 0.005, "cells": 6}, "formation_energy_ev_per_atom": {"mean": -0.146, "standard_error": 0.003, "cells": 6}, "reuss_lower_bound_on_youngs_modulus_gpa": 19.052, "neighbours": {"Ge": {"Ge": {"number": 0.506, "median_distance_angstrom": 2.516}, "Sb": {"number": 0.309, "median_distance_angstrom": 2.729}, "Se": {"number": 2.809, "median_distance_angstrom": 2.42}}, "Sb": {"Ge": {"number": 0.439, "median_distance_angstrom": 2.729}, "Sb": {"number": 0.439, "median_distance_angstrom": 2.948}, "Se": {"number": 2.254, "median_distance_angstrom": 2.647}}, "Se": {"Ge": {"number": 1.404, "median_distance_angstrom": 2.42}, "Sb": {"number": 0.793, "median_distance_angstrom": 2.647}}}, "spectrum": {"note": "Near and below the gap it includes the defect states that so fast a quench leaves.", "photon_energy_ev": [0.5, 1.0, 1.5, 2.0, 2.5, 3.0, 3.5, 4.0], "epsilon_2": [0.001, 1.865, 3.398, 5.761, 8.405, 10.382, 11.491, 11.772]}, "notes_on_the_results": {"remarks": ["Cell 1 gave no response to a field. The electrons didn't reach self-consistency.", "Cell 4 gave no response to a field. Its ε∞ was very uneven or far too large, as a level in the gap can make it, and is left out.", "HSE06's highest filled and lowest empty levels at Γ, which may be a defect's, lie 1.24, 0.95, 1.15, 0.94 eV apart in the cells. It puts the six levels on each side of the gap 0.37 eV further apart, on average, than r²SCAN does.", "The cells' own indices are 3.265, 3.416, 3.317, 3.604, and those cells' mean density is 4.897 g/cm³."]}, "run_times": ["melt and quench on a learned NEP in LAMMPS, and an anneal on PET-MAD-S 1.6, 6 runs (96 to 104 atoms): 1,115 to 1,565 s each on 4 vCPUs (AMD EPYC).", "r²SCAN+rVV10 relaxation in VASP, 6 runs (96 to 104 atoms): 1,011 to 1,736 s each on 16 vCPUs (AMD EPYC).", "r²SCAN response to a field in VASP, with no result: 6,461 s on 16 vCPUs (AMD EPYC).", "r²SCAN+rVV10 elastic constants in VASP, 6 runs (96 to 104 atoms): 930 to 2,660 s each on 16 vCPUs (AMD EPYC).", "HSE06 levels in VASP, 4 runs (96 to 104 atoms): 178 to 525 s each on 16 vCPUs (AMD EPYC).", "r²SCAN optical spectrum in VASP, 4 runs (96 to 104 atoms): 549 to 644 s each on 16 vCPUs (AMD EPYC).", "r²SCAN response to a field in VASP, 3 runs (96 to 104 atoms): 2,567 to 5,834 s each on 16 vCPUs (AMD EPYC).", "r²SCAN+rVV10 force constants in VASP, 3 runs (96 to 104 atoms): 473 to 909 s each on 16 vCPUs (AMD EPYC, Intel Xeon)."]}